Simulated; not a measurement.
{"series": "A molecule breaks one of a surface atom's bonds (the etchant: HF; the proton's relay: HF; the surface: amorphous Si₃N₄ with 4.3 NH₂ and 4.3 NH per nm²; the site: 2; the bond: to *NH (a back bond); the atom's bonds to the solid: 3)", "what_changes": "the atom's end groups", "about": "These values are gathered from the members' own records, and the series may have further members that aren't given here. A pair of members is compared in the methods that have both. The methods disagree on it if two put it in opposite orders, each by more than any stated margin, and it's otherwise too close to tell if one is within that margin. Signs are counted likewise. A percentage is null where the mean size is within the margin. Agreement between methods doesn't show that they're right.", "quantities": [{"quantity": "the adsorption energy, in eV", "methods_and_checks": ["Plane-wave PAW DFT on slabs in VASP 6.6.1, with no zero-point terms. A learned potential proposed the structures, r²SCAN+rVV10 converged them, and any other method is a single point on those. Where 17 saddles from the same search were set against experiments, mostly for small molecules on silicon and metals, r²SCAN+rVV10's energy from the gas was off by 0.38 eV on average (70% of their mean size), and too low in 16. Against seven measured activation energies of eliminations from silanes, halodisilanes and germanes in the gas, r²SCAN+rVV10 with zero-point terms was off by 0.18 eV on average (8%), and missed our mark on the changes between like reactions (0.28 eV off, or about 100% of their mean size). On those molecules ωB97M-V (7%) and CCSD(T) (5%) met our marks. The highest step of one atom's removal didn't predict the measured activation energies of eight whole etches of Si and SiO₂, and missed our mark. Three of those, all by halogens or their atoms, had a stage for which no path to a stable product was found, and the other five were off by 0.8 eV on average (about 80%). These checks, and any counts of repeated searches, are from calculations in our DFT code, another code. The quickest 26 of 28 steps that were searched afresh in both codes had the same sort of outcome, though in one a search found only a part of the path. Their r²SCAN+rVV10 barriers and other energies differed by a mean 0.018 eV (under 2%), and by at most 0.05 eV but for two reaction energies (0.13 and 0.28 eV), whose searches probably found different products. The other 2 weren't compared. RPBE has no dispersion term, so can put a state that dispersion binds, as it does a large adsorbed molecule, far too high. The methods' agreement is therefore also counted without it."], "members": [{"member": "(NH₂)", "note": "Its own record lists a doubt. Its path starts with one bond already parted, for which no saddle was located. The bond may stay as a dative one, so this is an addition across it. In its adsorbed complex a proton is shared or has passed to a base.", "r²SCAN+rVV10": -1.93, "HSE06-D3(BJ)": -1.78, "rev-vdW-DF2": -1.84, "RPBE": -1.16}, {"member": "F", "note": "Its own record lists a doubt. Its path starts with one bond already parted, for which no saddle was located. In its adsorbed complex a proton is shared or has passed to a base. Its path passes a lower adduct in which the bond stays as a dative one (intermediate 2, 1.28 eV below the product in r²SCAN+rVV10 with the relay still bound, and perhaps far less without it), and like steps that are written as additions stop at that adduct.", "r²SCAN+rVV10": -1.82, "HSE06-D3(BJ)": -1.65, "rev-vdW-DF2": -1.74, "RPBE": -1.06}], "agreement": {"margin": 0.03, "all methods but RPBE": {"on_each_member's_sign": {"agree": 2, "disagree": 0}, "on_each_pair's_order": {"agree": 1, "disagree": 0}}, "all methods": {"on_each_member's_sign": {"agree": 2, "disagree": 0}, "on_each_pair's_order": {"agree": 1, "disagree": 0}}, "HSE06-D3(BJ) against r²SCAN+rVV10": {"on_each_member's_sign": {"agree": 2, "disagree": 0}, "on_each_pair's_order": {"agree": 1, "disagree": 0}, "mean_difference": 0.16, "mean_absolute_difference_as_percent_of_the_mean_size": 8.5, "mean_absolute_difference_in_changes_between_members_as_percent_of_their_mean_size": 18.2}, "rev-vdW-DF2 against r²SCAN+rVV10": {"on_each_member's_sign": {"agree": 2, "disagree": 0}, "on_each_pair's_order": {"agree": 1, "disagree": 0}, "mean_difference": 0.085, "mean_absolute_difference_as_percent_of_the_mean_size": 4.5, "mean_absolute_difference_in_changes_between_members_as_percent_of_their_mean_size": 9.1}, "RPBE against r²SCAN+rVV10": {"on_each_member's_sign": {"agree": 2, "disagree": 0}, "on_each_pair's_order": {"agree": 1, "disagree": 0}, "mean_difference": 0.765, "mean_absolute_difference_as_percent_of_the_mean_size": 40.8, "mean_absolute_difference_in_changes_between_members_as_percent_of_their_mean_size": 9.1}}}]}